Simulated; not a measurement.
{"formula": "MgCuP", "space_group": "F-43m", "property": "effective masses", "method": {"name": "r²SCAN without spin–orbit coupling or phonons, as the bare bands' conductivity masses, averaged over each edge's carriers at 300 K", "program": "The DFT code and BoltzTraP2 26.3.1", "known_error": "In our tests against HSE06 with spin–orbit coupling, r²SCAN's mean masses were 8% off for the electrons of 12 semiconductors and 13% off for the holes of nine, which were mostly too light."}, "notes": ["The distance to the next band is the least at one k-point, among the states within 0.1 eV of the edge.", "The remaining notes are on the crystal's structure and ground state.", "The gap in r²SCAN is typically 20 to 30% too narrow, by our tests."], "caution": "The crystal's structure or ground state is in some doubt; see the notes after the results.", "structure": {"cell": {"a": 5.797}, "sites": [["Mg", "4a", 0, 0, 0], ["Cu", "4b", 0.5, 0.5, 0.5], ["P", "4c", 0.25, 0.25, 0.25]], "relaxed_in": "r²SCAN", "starting_structure": "a calculated one from the Alexandria database"}, "values": {"electron_mass_mₑ": 0.46, "electron_density_of_states_mass_mₑ": 1.3, "effective_density_of_conduction_states_at_300_K_per_cm3": 3.6e+19, "conduction_bottom_at": "X", "distance_to_the_next_conduction_band_eV": 0.48, "hole_mass_mₑ": 0.46, "hole_density_of_states_mass_mₑ": 1.6, "effective_density_of_valence_states_at_300_K_per_cm3": 5.3e+19, "valence_top_at": "Γ", "distance_to_the_next_valence_band_eV": 0.0}, "ground_state": {"method": "r²SCAN", "program": "dft", "energy_above_hull_meV_per_atom": 57, "magnetic_order": "none"}, "notes_on_the_results": {"notes": ["Three bands meet at the valence top, to within 5 meV.", "The remaining notes are on the crystal's structure and ground state.", "The crystal lies 57 meV per atom above another structure of this formula, one from the Materials Project in space group Pnma."]}, "run_times": {"this_property": ["r²SCAN single point with band energies, 7 runs (3 atoms, 6×6×6 k-mesh): from 4 s (bands at 45 k-points) to 9 s (bands at 320 k-points) on 4 vCPUs (Intel Xeon), summing to 50 s.", "BoltzTraP2, band interpolation and Boltzmann transport (3 atoms, 5 bands, 658 irreducible k-points): 54 s on 4 vCPUs (AMD EPYC).", "Together these used 6.9 vCPU-minutes."]}}